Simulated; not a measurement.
{"formula": "BaTe2", "space_group": "I4/mcm", "property": "orbital make-up of the electronic states", "method": {"name": "r²SCAN+rVV10, with Löwdin's projections of the states", "program": "our DFT code", "known_error": "In our tests on 61 crystals, our DFT code and VASP agreed within 0.05 eV on a centre and 1 point on a share nine times in ten, but another choice of orbitals often changes a share by 10 to 60% of itself, and typically moves a centre by 0.1 eV, or by 0.3 for an early metal's d and 0.7 for a metal's p."}, "notes": ["Our DFT code projects the states on free atoms' orbitals, made orthogonal by Löwdin's method, and our own script averages over energy, so counts and shares are approximate.", "A shell's centre is the mean energy of the middle 80% of its filled states, over all its element's atoms, and its marks are the means around their 10% and 90% points. Its count includes its share of the bonds, so a formally empty shell has one too.", "Energies are from the valence-band top, and states are counted down to −17 eV. A shell may have gaps between its marks, so its centre is a mean and needn't be a level. Weight in a distant band can pull a mark far out, and the centre too.", "The shares of the highest filled and the lowest empty state are means over any states that are degenerate with them. Those within 0.3 eV can differ, since a flatter band nearby can outweigh that state.", "The rest of the states lies in shells that aren't named, such as most elements' outer s, or in no orbital, as between the atoms. Most metals' empty p shells aren't projected on, so their neighbours' counts and shares take in part of that weight.", "The empty d shell of Ba is projected on for the shares, and not for the counts.", "The d shell of Ba is wide enough to take in part of the neighbours' states, so its weight in the filled states can be too high.", "These states are calculated without spin–orbit coupling, which would split Ba 5p and Te 5p.", "The remaining notes are on the crystal's structure and ground state.", "Without spin–orbit coupling, a narrow gap in r²SCAN+rVV10 of a compound of Sb, Te, Hg or Tl can be too wide as well as too narrow."], "caution": "The crystal's structure or ground state is in some doubt; see the notes after the results.", "structure": {"cell": {"a": 7.204, "c": 8.925}, "sites": [["Ba", "4a", 0, 0, 0.25], ["Te", "8h", 0.1368, 0.6368, 0]], "relaxed_in": "r²SCAN+rVV10", "starting_structure": "a calculated one from the Materials Project"}, "values": {"filled_shells": {"Ba 5p": {"electrons_per_atom": 6.0, "centre_eV": -13.57, "lower_mark_eV": -13.8, "upper_mark_eV": -13.0}, "Te 5s": {"electrons_per_atom": 1.9, "centre_eV": -10.97, "lower_mark_eV": -12.5, "upper_mark_eV": -9.2}, "Te 5p": {"electrons_per_atom": 4.7, "centre_eV": -2.5, "lower_mark_eV": -4.7, "upper_mark_eV": -1.1}}, "shares_within_0.3_eV_of_the_valence_band_top_percent": {"Te 5p": 90, "Ba 5d": 8, "the rest": 1}, "shares_within_0.3_eV_of_the_conduction_band_bottom_percent": {"Te 5p": 65, "Ba 5d": 20, "Te 5s": 9, "the rest": 6}, "shares_of_the_highest_filled_state_percent": {"Te 5p": 95, "Ba 5d": 4, "the rest": 2}, "shares_of_the_lowest_empty_state_percent": {"Te 5p": 58, "Ba 5d": 23, "Te 5s": 13, "the rest": 7}}, "ground_state": {"method": "r²SCAN+rVV10", "program": "our DFT code", "energy_above_hull_meV_per_atom": 0, "magnetic_order": "none"}, "notes_on_the_results": {"notes": ["The highest energy at which Ba 5p holds most of the states is −13.36 eV, and the next band begins 0.75 eV above that.", "The remaining notes are on the crystal's structure and ground state.", "Learned potentials relaxed some other structures of this formula and put them higher, and DFT didn't calculate them, so one may still be lower."]}, "run_times": {"this_property": ["Our DFT code, r²SCAN+rVV10 single point with density of states, 2 runs (6 atoms, 6×6×6 k-mesh, 11×11×11 k-mesh for the density of states): 9 to 11 s each on 16 vCPUs (AMD EPYC).", "Of these, the runs added for the analysis of the shells used 2.9 vCPU-minutes.", "Of these, the runs added for the analysis of the band edges used 2.4 vCPU-minutes."]}}